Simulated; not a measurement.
{"formula": "CsLi2Br3", "space_group": "Pbcn", "property": "spin–orbit splittings at the band edges", "method": {"name": "r²SCAN with spin–orbit coupling", "program": "dft", "known_error": "In our tests on 11 semiconductors with no atom heavier than tellurium, r²SCAN's split-off energies were typically 5% under the measured ones (in Carrier and Wei, arXiv:cond-mat/0403409), while its gaps are usually too narrow, and its spin splittings have had only one test against measurement (Sakano et al., arXiv:1205.3005)."}, "notes": ["The bands, and so the gap, were made self-consistent with spin–orbit coupling, with no atom moved.", "The crystal has an inversion, which with time reversal keeps every level twofold, so no band's spins are split.", "The remaining notes are on the crystal's structure and ground state.", "The gap of a halide in r²SCAN+rVV10 is typically 25 to 35% too narrow, by our tests."], "values": {"r²SCAN_gap_without_the_coupling_eV": 5.3, "r²SCAN_gap_with_the_coupling_eV": 5.18, "valence_top_at": "Γ", "conduction_bottom_at": "Γ", "valence_spin_splitting_meV": 0, "valence_spin_splitting_coefficient_α_eV_Å": 0, "conduction_spin_splitting_meV": 0, "conduction_spin_splitting_coefficient_α_eV_Å": 0}, "structure": {"cell": {"a": 13.015, "b": 7.729, "c": 7.163}, "sites": [["Cs", "4c", 0, 0.1937, 0.25], ["Li", "8d", 0.1875, 0.3514, 0.7322], ["Br", "4c", 0, 0.6773, 0.25], ["Br", "8d", 0.2378, 0.0941, 0.5465]], "relaxed_in": "r²SCAN+rVV10", "starting_structure": "a guess, made by putting other elements into another crystal's structure, and relaxing or resizing it with learned potentials"}, "ground_state": {"method": "r²SCAN+rVV10", "program": "dft", "energy_above_hull_meV_per_atom": 7, "magnetic_order": "none"}, "notes_on_the_results": {"notes": ["Without the coupling, neither edge is a threefold level that lies clear of the other bands, so no split-off energy is given."]}, "run_times": {"this_property": ["r²SCAN single point (24 atoms, 18 k-points): 14 s on 4 vCPUs (Intel Xeon).", "r²SCAN single point (24 atoms, 72 k-points): 14 s on 16 vCPUs (Intel Xeon).", "r²SCAN single point with band energies, 2 runs (24 atoms, 18 k-points): 4 s (bands at 15 k-points) and 17 s (bands at 37 k-points) on 16 vCPUs.", "r²SCAN+SOC single point with band energies (24 atoms, 18 k-points, with a search for the band edges over many further k-points): 40 s on 16 vCPUs (Intel Xeon).", "Together these used 21 vCPU-minutes."]}}